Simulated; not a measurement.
{"formula": "Sr2Rh3Ir2B4", "space_group": "Fmmm", "property": "optical response and colour of a metal", "method": {"name": "r²SCAN", "program": "dft", "known_error": "In our tests on 21 metals, its reflectance near 633 nm missed the measured one by 4 percentage points in the median, but by 19 to 28 in copper, TiN and AuAl₂, and in an earlier test by 38 in VN."}, "notes": ["The spectrum is that of independent particles, without local fields or spin–orbit coupling. The free electrons' damping isn't calculated, but taken as 0.1 eV. The transitions between bands are smeared by 0.1 eV, and their lifetimes, which would smooth peaks and dips, are left out.", "A reflectance is a flat surface's at normal incidence, and the colour is that of its mirror reflection in daylight. They and ε are means over polarisations. The film is free-standing and has that mean ε, and the sunlight is AM1.5G. The sphere is far smaller than the wavelength, and a value for a range is a mean over photon energy.", "The lowest plasmon is taken as the first energy at which ε₁ rises through zero with an ε₂ under 2, or under 5 if that zero is sharp. The strongest peak of energy loss can lie far higher. Over 8 eV ε₁ often grazes zero, so the plasmon can be many eV wide, and another zero could have counted. Its energy hasn't been tested against measurement."], "structure": {"cell": {"a": 5.532, "b": 10.112, "c": 11.29}, "sites": [["Sr", "8i", 0, 0, 0.3579], ["Rh", "4a", 0, 0, 0], ["Rh", "8e", 0.25, 0.25, 0], ["Ir", "8f", 0.25, 0.25, 0.25], ["B", "16m", 0, 0.1629, 0.1304]], "relaxed_in": "r²SCAN", "starting_structure": "a calculated one, made by putting other elements into a structure from the Materials Project or the Crystallography Open Database and relaxing it with the learned potential PET-OMat"}, "values": {"unscreened_plasma_energy_of_free_electrons_eV": 3.32, "least_unscreened_plasma_energy_over_polarisations_eV": 3.15, "polarisation_of_plasmon_and_onset": "along c", "lowest_plasmon_eV": 14.61, "interband_onset_eV": null, "reflectance_percent": {"450 nm": 43, "550 nm": 48, "633 nm": 51, "650 nm": 51}, "permittivity_at_633_nm": {"ε1": 6.0, "ε2": 19}, "interband_ε2": {"0.5 eV": 26, "0.75 eV": 19, "1 eV": 16, "1.25 eV": 20, "1.5 eV": 16, "2 eV": 19, "3 eV": 10, "5 eV": 7.4}, "colour_CIELAB": {"L*": 75, "a*": 1, "b*": 5, "C*": 6}, "sunlight_absorbed_by_an_opaque_piece_percent": 51, "daylight_through_a_10_nm_film_percent": 26, "width_of_hyperbolic_range_eV": 0.0, "absorption_of_a_small_sphere_in_water_um2_per_um3": {"400 to 700 nm": 17, "700 to 1350 nm": 5.4}, "mean_interband_ε2_from_800_to_2500_nm": 19}, "ground_state": {"method": "r²SCAN", "program": "dft", "energy_above_hull_meV_per_atom": 0, "magnetic_order": "none"}, "notes_on_the_results": {"notes": ["The free electrons' plasma energy is 3.32 eV (3.3 along a, 3.1 along b and 3.5 along c). The plasmon is given for light polarised along c, where the crystal conducts best. That polarisation's ε₁ first rises through zero at 0.76 eV, but with an ε₂ of 12 that is too damped to count as a plasmon. The lowest zero that is sharp, or has little loss, is the plasmon at 14.61 eV.", "Up to 8 eV, the mean ε₂ of the transitions between bands has local peaks of 20 at 1.2 eV and 19 at 1.9 eV. For light polarised along c, the ε₂ of the transitions between bands is already over 1 at 0.3 eV, the lowest energy that is looked at, so no onset is given. A clear window, in which it stays under 1 just above the plasmon, is looked for only where the plasmon lies under 5 eV.", "At 633 nm, by axis, ε is 5.7 + 18i along a, −3.7 + 15i along b and 16 + 25i along c. Depending on the polarisation, it reflects 48% along a, 54% along b and 52% along c, a contrast of 7 points by the unrounded values.", "The absorption of a small sphere of it in water has no strong, clear peak between 0.5 and 5 eV, but rises to 47 μm² per μm³ by 5 eV. The sphere's plasmon needs ε₁ near −3.5 and a small ε₂.", "From 5.51 eV to 7.60 eV, ε₁ is negative for one polarisation and positive for another, and that is the widest of several such stretches. But to count as hyperbolic it has to be larger in size than ε₂ in both, and no such range is 0.05 eV wide. Within that stretch it comes nearest at 6.08 eV, where ε is −1.9 + 7.0i along a, 2.2 + 5.0i along b and 1.6 + 7.6i along c."]}, "run_times": {"this_property": ["r²SCAN single point with independent-particle optics (11 atoms, 8×8×8 k-mesh, 143 bands, k·p interpolation between the k-points): 2.5 min on 4 vCPUs (AMD EPYC)."]}}